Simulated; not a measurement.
{"film": "amorphous In–Zn oxide (In:Zn = 1:3)", "defect": "one added H", "method": "Plane-wave PAW DFT in VASP 6.6.1, with the potentials In_d, Ga_d_GW, Zn, O and H, at 450 eV, in a periodic amorphous cell of about 72 metal atoms, made self-consistent at the one k-point (¼, ¼, ¼). Each run begins with a rough one in PBEsol, which in a charged cell gives a BRMIX warning, as it starts from neutral atoms. Every run is a single point at a structure that r²SCAN relaxed in our DFT code, in a cell that a learned potential had quenched. A defect's structure is a minimum from a search about one site. It needn't be the lowest there, nor its charge the stable one. The cell has one defect for about 100 O, and a uniform background cancels any charge. Its O are matched to the perfect film's by the least movement, which also names any vacant site, and a distance from the defect is from the nearest of that site and its H. r²SCAN and LAK are meta-GGAs, and HSE06 is a screened hybrid. A quadrupole coupling, as NMR sees it, is C_Q = eQV_zz/h, where V_zz is the largest principal value in size of the electric field gradient at the nucleus, with the atoms at rest and no spin. η is that tensor's asymmetry, from 0 to 1, and near 1 the sign of C_Q means little. Q is 2.85783 for ²H, −25.58 for ¹⁷O, 772 for ¹¹⁵In, 107 for ⁷¹Ga and 122 for ⁶⁷Zn, in mb (Pyykkö, Mol. Phys. 116, 1328, 2018), the last good to 8%. The cores are frozen, so their polarisation is left out. The atoms described are any H, any hydroxyl's O, the nearest metal to any H on metal and, where electrons are trapped, the nearby metal or pair of metals whose spheres gain most s electrons in r²SCAN. Beside an H, those must also match the metals that hold the electrons in our DFT code. If that leaves no O or no metal, the most changed one is added, which is that within 4 Å whose 1s level the defect moves most, up or down. In, Ga and Zn count as bonded to O within 2.65, 2.35 and 2.5 Å, and to H within 2.45, 2.2 and 2.25, and H to O within 1.3.", "film's_making": "The film is modelled by 7 cubic, periodic and stoichiometric cells of 153 atoms, with no surface and no hydrogen of their own. A learned potential cooled each from a melt, at 30 K/ps from 1,900 to 700 K, at no pressure. Most compositions were cooled more slowly, but those like this one then tend to crystallise. 3 more of this film's cells were dropped for beginning to crystallise. r²SCAN relaxed the cells to zero pressure, though a cube keeps a shear stress of about 1 GPa, and aged them: it put a vacancy (neutral, and +2) or a proton at each O, or a hydride beside each metal atom, relaxed, undid that and relaxed again, and kept any form that was over 0.04 eV lower with no O–O or metal–metal bond. A wider search can still find lower ones. A sputtered or ALD film isn't made so, and its structure may differ.", "known_errors": "Against PySCF's r²SCAN with all electrons in 11 small molecules, the gradients at In, Ga and Zn were on average 10 to 12% too small with the usual potentials, and 2 to 4% with semicore ones, which free the next s and p shells. With either they were about 4% too small at O, and 3% too large at H. In four cells of amorphous InGaZnO₄, semicore potentials raised In's by 10%, Ga's by 9% and Zn's by 4%. No value here is corrected for that. In five defects' cells with the usual potentials, a cutoff of 600 eV or four k-points moved an element's in r²SCAN by under 1% on average. No larger cell was tried, and no second code has repeated a film.", "lab_check": "Against seven measured couplings of Zn, Ga and O in crystalline oxides and hydroxides, r²SCAN's median miss was 20%, which misses our bar of 15%, LAK's 20% and HSE06's 18%. r²SCAN's were 20 to 26% too small at three Ga, 43% at the one Zn, and up to 17% too large at three O. With semicore potentials, which we tried afterwards, its median miss was 18%. We found none at In or H, or in a film.", "series": "Quadrupole couplings: added H atoms in amorphous In–Zn oxide (In:Zn = 1:3)", "cell": {"name": "cell 3, site 102", "atoms_with_no_defect": "In18 Zn54 O81", "side_Å": 12.39, "film's_density_g/cm³": 6.03}, "charge": "−1", "hydrogen_is": "a hydroxyl", "atoms_within_4_Å_of_the_defect_or_described_below,_by_their_numbers_in_this_cell,_xyz_in_Å": "H 153: 0.00 0.00 0.00; O 130: -0.38 -0.89 0.21; O 116: 0.76 1.42 -0.85; Zn 53: 0.64 0.38 -2.49; O 103: 1.72 0.76 1.91; In 0: -2.27 -1.08 -1.03; In 17: 0.67 -2.56 -0.88; O 83: -1.28 -0.03 -2.56; Zn 47: 2.41 1.63 0.16; Zn 54: 2.15 -1.09 1.70; In 13: 0.03 2.07 2.19; In 8: -1.63 -1.41 2.13; O 123: -1.63 0.72 2.50; O 87: 1.63 -1.38 -2.35; Zn 58: -0.07 3.13 -1.14; O 102: 1.86 -2.77 0.87; O 75: -1.35 -3.09 -1.26; O 88: -3.44 0.65 -0.89; O 79: -3.19 -1.61 0.75; O 72: -0.45 3.58 0.78; Zn 25: -2.55 1.65 -2.39; O 94: 3.78 0.74 -1.03", "about_this_form": ["In r²SCAN this form's highest filled level lies over the conduction edge or within 0.3 eV of it, so in a larger cell the band may take its electrons.", "Its H is bonded as at charge +1, and metals nearby trap the two further electrons. Except in Ga-rich films with no In, such forms nearly always lie over their site's form at +1 in HSE06, even with the Fermi level at the conduction edge."], "nuclei": [{"nucleus": "²H of atom 153", "is": "a hydroxyl's H", "neighbours_(and_how_many_O_each_metal_has)": "nearest O at 0.994 and 1.82 Å; its O has In at 2.25 Å (5 O), In at 2.27 Å (6 O), In at 2.34 Å (6 O)", "C_Q_MHz": {"r²SCAN": 0.212, "LAK": 0.21, "HSE06": 0.212}, "η": {"r²SCAN": 0.03, "LAK": 0.03, "HSE06": 0.03}}, {"nucleus": "¹⁷O of atom 130", "is": "a hydroxyl's O", "neighbours_(and_how_many_O_each_metal_has)": "In at 2.25 Å (5 O), In at 2.27 Å (6 O), In at 2.34 Å (6 O); H at 0.994 Å", "from_the_defect_Å": 0.99, "in_the_perfect_film": "In at 2.18 Å (5 O), In at 2.23 Å (6 O), In at 2.24 Å (6 O), In at 2.25 Å (5 O)", "moved_from_there_Å": 0.18, "in_the_perfect_film_in_r²SCAN": {"C_Q_MHz": -2.14, "η": 0.37}, "C_Q_MHz": {"r²SCAN": -4.84, "LAK": -5.11, "HSE06": -4.82}, "η": {"r²SCAN": 0.46, "LAK": 0.41, "HSE06": 0.47}}, {"nucleus": "¹¹⁵In of atom 13", "is": "a metal with a share of the trapped electrons", "neighbours": "O at 2.12, 2.15 and 2.16 Å; nearest metal Zn at 3.12 Å", "from_the_defect_Å": 3.01, "in_the_perfect_film": "O at 2.10, 2.12, 2.16, 2.18 and 2.18 Å; nearest metal Zn at 2.93 Å", "moved_from_there_Å": 1.49, "s_electrons_gained_in_r²SCAN": 0.19, "in_the_perfect_film_in_r²SCAN": {"C_Q_MHz": 205, "η": 0.83}, "C_Q_MHz": {"r²SCAN": 240, "LAK": 221, "HSE06": 235}, "η": {"r²SCAN": 0.64, "LAK": 0.67, "HSE06": 0.66}}], "other_atoms_within_4_Å": {"columns": "the atom (and its neighbours), its distance from the defect in Å, C_Q in MHz in the perfect film in r²SCAN, the same here in r²SCAN, LAK and HSE06, and η here in r²SCAN", "rows": ["O 116 (Zn3, was InZn3) 1.82 -1.21 2.39 2.15 2.51 0.17", "Zn 53 (4 O) 2.60 8.8 10.1 10.2 10.4 0.14", "O 103 (In2Zn2) 2.68 1.57 3.49 3.17 3.60 0.76", "In 0 (6 O) 2.72 283 305 304 320 0.41", "In 17 (5 O) 2.79 90 81 79 84 0.32", "O 83 (In2Zn2) 2.87 2.12 2.03 1.86 2.18 0.90", "Zn 47 (4 O) 2.91 -18.3 -17.9 -18.0 -18.4 0.70", "Zn 54 (4 O) 2.95 -26.5 -27.9 -28.3 -29.7 0.35", "In 8 (6 O) 3.02 179 267 267 283 0.20", "O 123 (In2Zn2) 3.07 3.05 2.08 1.87 -2.22 0.92", "O 87 (In2Zn2) 3.17 -2.06 -2.06 -1.90 -2.27 0.80", "Zn 58 (4 O) 3.33 27.1 22.9 23.3 23.2 0.61", "O 102 (In2Zn2) 3.45 2.16 2.10 1.99 2.13 0.75", "O 75 (In4) 3.60 3.34 3.00 2.80 -3.21 0.99", "O 88 (InZn3) 3.61 -2.19 -2.44 -2.23 -2.57 0.70", "O 79 (In2Zn2) 3.65 3.53 3.96 3.68 4.18 0.57", "O 72 (In2Zn2) 3.69 -1.90 -2.42 -2.15 -2.41 0.36", "Zn 25 (4 O) 3.87 -24.9 -25.4 -25.7 -26.7 0.54", "O 94 (InZn3) 3.98 -2.20 -1.85 -1.75 -1.99 0.81"]}, "run_times": ["r²SCAN ground state, with core levels and field gradients, in VASP, 2 runs (153 to 154 atoms): 362 to 482 s each on 16 vCPUs (AMD EPYC).", "LAK ground state, with core levels and field gradients, in VASP (154 atoms): 495 s on 16 vCPUs (AMD EPYC).", "HSE06 ground state, with core levels and field gradients, in VASP (154 atoms): 3,115 s on 16 vCPUs (Intel Xeon)."]}